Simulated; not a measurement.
{"formula": "BaCaMgAsP", "space_group": "Cmc2_1", "property": "electronic permittivity and Born charges", "method": {"name": "HSE06 perturbation theory, with the ions held, on the structure from r²SCAN+rVV10", "program": "dft", "known_error": "In our tests of HSE06 on 19 crystals without moments, the electronic permittivity was typically 2% from the measured one, and at worst 35% too low."}, "notes": ["The indices and the reflectance, at normal incidence, hold well below the gap and above the vibrations, and the polarisability is by Clausius and Mossotti's relation. A single permittivity is a mean over directions, and the single index and the reflectance follow from the mean electronic permittivity. The principal indices are listed lowest first, and the birefringence is their spread.", "Tensors have x along a and y in the plane of a and b, and a Born tensor is that of the atom at its site's listed position, with a row for each direction of the field.", "The structure's stability wasn't tested in HSE06."], "caution": "Some of these results are doubtful; see the notes after them.", "values": {"electronic_permittivity": 7.59, "refractive_index": 2.75, "principal_refractive_indices": [2.745, 2.753, 2.766], "birefringence": 0.02, "reflectance_below_the_gap": 0.218, "electronic_polarisability_Å3_per_formula_unit": 22.3, "electronic_permittivity_tensor": [[7.54, 0, 0], [0, 7.65, 0], [0, 0, 7.58]], "born_charges_e": [{"site": "Ba", "mean": 2.65, "tensor": [[2.41, 0, 0], [0, 3.32, 0.34], [0, 0.33, 2.22]]}, {"site": "Ca", "mean": 2.05, "tensor": [[2.32, 0, 0], [0, 1.64, 0.14], [0, 0.13, 2.19]]}, {"site": "Mg", "mean": 1.64, "tensor": [[1.8, 0, 0], [0, 1.49, 0.11], [0, -0.03, 1.65]]}, {"site": "As", "mean": -3.07, "tensor": [[-3.26, 0, 0], [0, -2.93, -0.32], [0, -0.12, -3.04]]}, {"site": "P", "mean": -3.27, "tensor": [[-3.27, 0, 0], [0, -3.52, 0.09], [0, -0.01, -3.02]]}]}, "structure": {"cell": {"a": 4.394, "b": 17.381, "c": 7.118}, "sites": [["Ba", "4a", 0, 0.2018, 0], ["Ca", "4a", 0, 0.0287, 0.309], ["Mg", "4a", 0, 0.4066, 0.1412], ["As", "4a", 0, 0.4443, 0.5171], ["P", "4a", 0, 0.1613, 0.5511]], "relaxed_in": "r²SCAN+rVV10", "starting_structure": "a calculated one from the Open Quantum Materials Database"}, "ground_state": {"method": "r²SCAN+rVV10", "program": "dft", "energy_above_hull_meV_per_atom": 4, "magnetic_order": "none"}, "notes_on_the_results": {"notes": ["Where the gap without exact exchange is narrow or closed, as it is here, HSE06's electronic permittivity can be far off.", "The remaining notes are on the crystal's structure and ground state.", "At its size, the gap in r²SCAN+rVV10 is typically 20 to 40% too narrow, by our tests, and can be under half the real one."]}, "run_times": {"this_property": ["HSE06 single point (10 atoms, 36 k-points): 25 s on 16 vCPUs (Intel Xeon).", "HSE06 DFPT permittivity and Born charges with their ground state (10 atoms, 36 k-points, 240-point k-mesh for the field's response in a reduced basis, 672-point k-mesh for the sum of the electric susceptibility, 12-point k-mesh for the exact exchange in that response): 32 min on 32 vCPUs (AMD EPYC).", "Together these used 17 vCPU-hours."]}}